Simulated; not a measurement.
{"formula": "AgIn5Se8", "space_group": "P-42m", "property": "point defect", "of": {"defect": "Mg on In's site", "site": ["In", "1b", 0.5, 0.5, 0.5]}, "method": {"name": "HSE06 supercell at one k-point, with the atoms held where r²SCAN+rVV10 left them after a search in PBEsol, and corrected for its size", "program": "VASP 6.6.1, with our DFT code for the band gap and the permittivities, and pydefect 0.10.1 for the correction"}, "notes": ["Only the nearest neighbours are listed, so longer bonds may be left out.", "A shallow level's depth isn't the hybrid's own, since the model takes its mass and permittivity from the study in r²SCAN.", "The remaining notes are on the crystal's structure and ground state.", "A real form can lie above another if it is made at high pressure or temperature. DFT can also misrank two forms, as r²SCAN puts rutile above anatase, and hcp Co above bcc.", "r²SCAN+rVV10 puts Cu's and Ag's filled d levels too high, so such a compound's gap is typically 0.6 to 1.1 eV too narrow, and can close."], "caution": "Some of these results are doubtful; see the notes after them.", "structure": {"cell": {"a": 5.799, "c": 11.761}, "sites": [["Ag", "1a", 0, 0, 0], ["In", "1b", 0.5, 0.5, 0.5], ["In", "4m", 0, 0.5, 0.2453], ["Se", "4n", 0.225, 0.225, 0.3883], ["Se", "4n", 0.2754, 0.2754, 0.8836]], "relaxed_in": "r²SCAN+rVV10", "starting_structure": "a measured one from the Crystallography Open Database"}, "values": {"host_band_gap_eV": 1.18, "stable_charges": [0, -1], "transition_levels": [{"charges": "0/-1", "above_valence_band_eV": 0.18, "below_conduction_band_eV": 1.0, "kind": "shallow acceptor"}]}, "ground_state": {"method": "r²SCAN+rVV10", "program": "our DFT code", "energy_above_hull_meV_per_atom": 6, "magnetic_order": "none"}, "notes_on_the_results": {"notes": ["Charges from +1 to −1 were calculated, in a supercell of 56 atoms whose images lie 11.6 Å apart. There, at one mean-value k-point, away from Γ, VASP relaxed nine defect structures with PBEsol, and then, with r²SCAN+rVV10, the best at each charge that the defect held. A relaxation stops, often at its first step in the second functional, once it is predicted to gain under 4 meV more in the first or 8 meV in the second, and that gain is counted. One that runs out of steps may have up to 50 meV left. The size correction (after Kumagai and Oba) uses a static permittivity of 10.4 to 11.5 by axis. Of two sites it is on the one that is lowest at a charge of −1, by 0.34 eV in PBEsol. Its other charges were started only there, and on another site its levels may differ.", "VASP then ran HSE06 on two of the defect's structures and on the perfect cell, with the atoms held. Those are the states that were stable in r²SCAN or might become so, and the hybrid hasn't tested any other charge. The valence-band top is the perfect cell's highest level, moved by r²SCAN's step from its k-point to the true top, and the gap of 1.2 eV is HSE06's by our DFT code.", "As the Fermi level rises through the gap, the defect's charge goes from 0 to −1. (0/−1) is shallow: no deeper state of its hole was found, and a hydrogen-like model with a calculated band mass of 1.6 free-electron masses binds it by roughly 0.18 eV. No positive state was found to be stable in the gap.", "Counting from the valence-band top, the study from r²SCAN+rVV10's energies, in the same gap, has (0/−1) shallow, about 0.18 eV from the valence-band top by a hydrogen-like model.", "At a charge of −1, it has 4 Se at 2.58 Å, where In had 4 Se at 2.61 Å.", "In HSE06 some of the charge is in a band at a charge of 0, so that state is left out.", "These further numbers aren't settled. A state at a charge of 0 isn't counted, since some of the charge is in a band. If it is counted, then by HSE06's own states, at 0 and −1, (0/−1) lies 0.20 eV above the valence-band top. The energy of so spread a hole depends on the cell. At its one k-point, the perfect crystal's highest filled level lies 0.01 eV below the valence-band top, and the hole gains up to 0.08 eV by exchange with itself.", "The remaining notes are on the crystal's structure and ground state.", "The crystal lies 6 meV per atom above another structure of this formula, one built by analogy with a form of AgIn₅S₈, in space group F-43m."], "on_the_method": {"known_error": "Only two deep acceptors' levels were checked, which were 0.06 and 0.13 eV deeper than measured."}}, "run_times": {"this_property": ["Our DFT code, r²SCAN single point, 2 runs (14 atoms): 17 s (32 k-points) and 29 s (100 k-points) on 4 vCPUs (AMD EPYC).", "Our DFT code, r²SCAN single point with band energies (14 atoms, 64 k-points, bands at 59 k-points): 21 s on 16 vCPUs (AMD EPYC).", "Our DFT code, r²SCAN single point with band energies (14 atoms, 64 k-points, bands at 14 k-points): 31 s on 4 vCPUs (AMD EPYC).", "Our DFT code, HSE06 single point with band energies (14 atoms, 75 k-points, bands at 2 k-points): 4.1 min on 16 vCPUs (AMD EPYC).", "Our DFT code, r²SCAN single point with band energies (14 atoms, 75 k-points, bands at 4 k-points): 15 s on 4 vCPUs (AMD EPYC).", "Our DFT code, r²SCAN DFPT Γ-point phonons, permittivity and Born charges with their ground state (14 atoms, 100 k-points, 405-point k-mesh for the density and further k-points of its own for the field's response): 4.1 min on 16 vCPUs (AMD EPYC).", "pydefect, finite-size charge corrections, 9 runs: 2 to 3 s each on 4 vCPUs (AMD EPYC), summing to 20 s.", "Its runs, timed or not, include those on the perfect crystal, and the semilocal search for the defect's structures."]}}